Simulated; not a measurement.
{"formula": "Na2ZnSi3O8", "space_group": "P2_1", "property": "electronic permittivity and Born charges", "method": {"name": "HSE06 perturbation theory, with the ions held, on the structure from r²SCAN", "program": "dft", "known_error": "In our tests of HSE06 on 19 crystals without moments, the electronic permittivity was typically 2% from the measured one, and at worst 35% too low."}, "notes": ["The indices and the reflectance, at normal incidence, hold well below the gap and above the vibrations, and the polarisability is by Clausius and Mossotti's relation. A single permittivity is a mean over directions, and the single index and the reflectance follow from the mean electronic permittivity. The principal indices are listed lowest first, and the birefringence is their spread.", "Tensors have x along a and y in the plane of a and b, and a Born tensor is that of the atom at its site's listed position, with a row for each direction of the field. An element's sites are numbered in the structure's order.", "The structure's stability wasn't tested in HSE06.", "The remaining notes are on the crystal's structure and ground state.", "The gap in r²SCAN is typically 20 to 30% too narrow, by our tests."], "structure": {"cell": {"a": 6.39, "b": 8.585, "c": 6.645, "beta": 103.78}, "sites": [["Na", "2a", 0.0895, 0, 0.4703], ["Na", "2a", 0.3309, 0.4392, 0.2181], ["Zn", "2a", 0.4662, 0.6284, 0.6056], ["Si", "2a", 0.0898, 0.1351, 0.9877], ["Si", "2a", 0.2528, 0.8174, 0.8956], ["Si", "2a", 0.3512, 0.3004, 0.7329], ["O", "2a", 0.0788, 0.9603, 0.8857], ["O", "2a", 0.1311, 0.2592, 0.8143], ["O", "2a", 0.1579, 0.6646, 0.9921], ["O", "2a", 0.2499, 0.1509, 0.2082], ["O", "2a", 0.2852, 0.7932, 0.6677], ["O", "2a", 0.2918, 0.4407, 0.5695], ["O", "2a", 0.4348, 0.1433, 0.6493], ["O", "2a", 0.4785, 0.8652, 0.0553]], "relaxed_in": "r²SCAN", "starting_structure": "a measured one from the Crystallography Open Database"}, "values": {"electronic_permittivity": 2.42, "refractive_index": 1.55, "principal_refractive_indices": [1.541, 1.557, 1.564], "birefringence": 0.023, "reflectance_below_the_gap": 0.047, "electronic_polarisability_Å3_per_formula_unit": 13.5, "electronic_permittivity_tensor": [[2.42, 0, -0.03], [0, 2.42, 0], [-0.03, 0, 2.4]], "born_charges_e": [{"site": "Na1", "mean": 1.14, "tensor": [[1.16, 0.1, 0.07], [0.08, 1.08, -0.03], [0.07, -0.06, 1.2]]}, {"site": "Na2", "mean": 1.1, "tensor": [[1.08, -0.05, 0.03], [-0.01, 1.14, 0.02], [0, 0.05, 1.09]]}, {"site": "Zn", "mean": 2.0, "tensor": [[1.98, 0.01, -0.09], [0.19, 1.99, 0], [-0.16, 0.11, 2.03]]}, {"site": "Si1", "mean": 3.15, "tensor": [[3.28, 0.04, -0.14], [-0.28, 3.25, 0.13], [-0.09, -0.03, 2.92]]}, {"site": "Si2", "mean": 3.1, "tensor": [[3.23, 0.38, -0.3], [-0.28, 3.09, 0.06], [0.09, 0.1, 2.98]]}, {"site": "Si3", "mean": 3.0, "tensor": [[2.85, 0.07, 0], [0.12, 3.05, -0.29], [-0.28, 0.29, 3.09]]}, {"site": "O1", "mean": -1.75, "tensor": [[-1.51, 0.34, 0.08], [0.56, -2.53, -0.36], [0.02, -0.26, -1.21]]}, {"site": "O2", "mean": -1.73, "tensor": [[-2.0, -0.42, 0.61], [-0.4, -1.54, 0.47], [0.58, 0.41, -1.66]]}, {"site": "O3", "mean": -1.71, "tensor": [[-2.32, -0.64, 0.3], [-0.56, -1.64, 0.28], [0.15, 0.21, -1.16]]}, {"site": "O4", "mean": -1.65, "tensor": [[-1.66, -0.03, -0.51], [0.03, -1.26, -0.03], [-0.5, 0.01, -2.03]]}, {"site": "O5", "mean": -1.64, "tensor": [[-1.6, 0.26, 0.41], [0.33, -1.54, -0.28], [0.31, -0.16, -1.78]]}, {"site": "O6", "mean": -1.65, "tensor": [[-1.3, -0.15, -0.01], [-0.19, -2.12, 0.38], [0, 0.25, -1.54]]}, {"site": "O7", "mean": -1.66, "tensor": [[-1.42, 0.27, 0.29], [0.29, -1.76, -0.22], [0.51, -0.42, -1.8]]}, {"site": "O8", "mean": -1.7, "tensor": [[-1.75, 0, -0.74], [0.09, -1.22, 0.07], [-0.71, 0.11, -2.13]]}]}, "ground_state": {"method": "r²SCAN", "program": "dft", "energy_above_hull_meV_per_atom": 0, "magnetic_order": "none"}, "run_times": {"this_property": ["HSE06 single point (28 atoms, 8 k-points): 28 s on 16 vCPUs (Intel Xeon).", "HSE06 DFPT permittivity and Born charges with their ground state (28 atoms, 8 k-points, further k-points of its own for the field's response): 2.3 min on 16 vCPUs (Intel Xeon).", "Together these used 45 vCPU-minutes."]}}